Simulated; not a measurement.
{"title": "A matched pair for the selective deposition of Ru: Ru(tmm)(CO)₃, with BuCHCH₂ as the inhibitor, on Ru(0001) and on SiO₂", "precursor": "Ru(tmm)(CO)₃ [tricarbonyl(trimethylenemethane)ruthenium]", "inhibitor": "BuCHCH₂ [1-hexene]", "series": ["Selective deposition: Ru(tmm)(CO)₃ [tricarbonyl(trimethylenemethane)ruthenium], after each inhibitor, on two surfaces. The first is bare Ru(0001), and the second is amorphous SiO₂ with 4.1 OH per nm²"], "method": "Plane-wave PAW DFT, on periodic slabs. Learned potentials quenched any glass and proposed the poses and paths, and r²SCAN+rVV10 refined the lowest, so it gives the structures, bond lengths and charges. The other functionals' energies are single points on those structures, with hybrids only where the slab has a gap. A lower pose or path may exist, and only a few sorts of first reaction were searched. On a layer those were up to three sorts at what is left of the surface, and one attack on the inhibitor.", "known_errors": "Such calculations failed our test of whether they predict a measured selectivity. A kinetic rule, which we fixed beforehand, turned their energies into a call of growth on one surface, on the other, or with no selectivity. It was right for 22 of 50 published cases (44%), where always saying “no selectivity” is right for 25. Of the 25 selective cases it got 6 and had 3 backwards, and it called 9 of the other 25 selective. Where all the functionals agreed it was right for 19 of 38. On 24 further cases it got 11, as does that same guess. This tests the slabs, the energies and that rule together, and says nothing of any one energy's accuracy. The simpler comparisons of rates that are given here weren't tested themselves, and neither they nor the methods' agreement should be read as a forecast of whether or where a film grows. Each surface is one small, ideal patch, which is taken to stay as it is. A rate is that of the most reactive site that was found, however scarce, so a face with few such sites can seem as reactive as one with many. Steps, grain boundaries, dirt, later reactions, the precursor's decomposition in the gas and the growth of nuclei are left out, so a ratio of first steps' rates isn't a film's selectivity. This method's transition states missed our check against measurements: r²SCAN+rVV10 put 18 of 19, mostly of small molecules on silicon and metals, lower against the gas than experiments do, and was off by 0.38 eV on average (76% of their mean size, or 3.7 decades in a rate at 250 °C), and rev-vdW-DF2 by 0.30 eV (59%). A second check judged r²SCAN+rVV10's mean errors by pass marks that we fixed beforehand. Its measurements are mostly of small molecules, and its desorptions mostly of weakly bound ones, near 200 K. The 55 free-energy barriers to desorption from metals were 22% off, mostly too high, which passes, but is no better than guessing one value for all (rev-vdW-DF2 was 30% off, mostly too low, and misses). Without Au and Ag r²SCAN+rVV10's error is 32%, which would miss. The 31 on bare oxides and graphite were 18% off, which passes (rev-vdW-DF2 was 29% off, and misses). The 20 prefactors of desorption were 1.5 decades off, mostly too high, which only just passes, but is no better than guessing one value for all. The 16 free-energy barriers to a first reaction on metals were 26% off, mostly too low, which misses (rev-vdW-DF2 was 26% off, mostly too low, and misses). The 14 free-energy barriers to a layer's decomposition on metals were 51% off, mostly too high, which misses, and is no better than guessing one value for all (rev-vdW-DF2 was 50% off, and misses). The worst was four times too high, in a perfect layer that left its fragments no free site, and 3 more layers gave no value. The 10 chances that a precursor reacts at a collision were 4.2 decades off, too high in 8, which misses, and is no better than guessing one value for all (rev-vdW-DF2 was 4.0 decades off, too high in 8, and misses). About half of those references are our estimates from the dose that saturates a face, whereas the calculation is for its best site. The 12 chances that H₂ or CH₄ reacts at a collision with a metal were 1.6 decades off, too high in 12, which passes (rev-vdW-DF2 was 1.0 decades off, too high in 10, and passes). The 43 full layers' densities were 27% off, which misses. On metals the outcome was right for 42 of 43 molecules that react on heating, and 18 of 27 that leave whole, which misses. Another 5 of its slowest cases hadn't ended. No rate was checked for a precursor of Mo, Ru or Hf, on a native oxide, or for any precursor on a layer. The SiO₂ slab isn't in its lowest form. The values here count from the slab as it was prepared, unless they say otherwise.", "definitions": "Energies are electronic ones, in eV, with no zero-point term. A binding energy, a top and a reaction energy count from the surface and the molecule apart, and are negative where they lie lower. A reaction's top is its highest saddle, or what stands in for one, and its products may lie higher still. Its barrier is that top above the whole molecule's bound state, as it's given. No barrier was searched between that state and the gas or a path's start, so the desorption barrier is taken as the binding's size. A reaction's values are those of the site where its path was followed, and its product may lie lower at another. A table of the fastest reaction's rates takes each method's own fastest at each temperature. But on a layer each reaction's way in from the gas was followed too, and gives the top where it's the harder step. A star marks what is bound to the surface, and ·H a molecule or ligand that has taken up a hydrogen.", "rates": {"about": "Rates are by transition-state theory, from each named method's energies on r²SCAN+rVV10's structures, with a value for each temperature. The spread is the range of the methods' logarithms. rev-vdW-DF2 and optB88-vdW are close kin, so their agreement shows little. Gases are ideal, with their translation, rigid rotation, symmetry number and spin. Calculated vibrations are r²SCAN+rVV10's harmonic ones, of the whole molecule and of the surface's light atoms that it engages. A small imaginary one counts as real, and any under 50 cm⁻¹ is raised to that. Estimated vibrations come from a rule of ours, which turns a gas's rigid motions into soft vibrations and is fitted to calculated ones, so their prefactors are only typical ones. On 919 calculated states, most of them outside that fit, it misses the free energy's thermal part by 12% on average (about 13-fold in a rate at 280 °C), and by far more with bulky ligands, so it's shifted to match a like calculated state where there is one. For a bulky precursor that is bonded or reacting on an insulator's layer, that shift instead comes from fits of ours to how tightly its structure is held, made on about 4,000 calculated states. With each face left out in turn, they miss those states' thermal part by 5% on average (about threefold in a rate at 250 °C). They're less sure in the most crowded states, and at a top that is no saddle. On a conductor's layer the same fits are used, and are less sure, since they were made on insulators. They're corrected there by half of their mean miss on the clean face, for that precursor or else for others. Every site is taken to cover 0.2 nm², to match the calculated one, to ignore its neighbours and to trap each molecule that strikes it while it's empty. Desorption follows from that by detailed balance. “At once” marks a constant over kT/h, about 10¹³ s⁻¹, where this theory fails and no spread is given. A reaction's rate is how fast an unreacted site is converted for good, if that were its only reaction. A product can fall back until its by-product leaves, or until a further step uses it up, which is assumed to take a second. Only the time that a site spends unreacted is counted, so a rate can exceed that step's. An H atom that splits off an arriving molecule on a metal is assumed not to return. The rate includes the wait for a molecule, so it can't exceed the collisions, and methods that all reach that limit may still differ on the barrier. Tunnelling, other conformers and a weakly bound molecule's free gliding are left out, so the spread isn't the whole error. These are single steps on an ideal face, and not rates of growth.", "celsius": [150, 250, 350], "pressures_Pa": {"precursor": 10, "inhibitor": 100}}, "surfaces": {"Ru(0001)": {"is": "bare Ru(0001)", "work_function_eV": {"r²SCAN+rVV10": 5.15}}, "SiO₂": {"is": "amorphous SiO₂ with 4.1 OH per nm²", "note": "This is one patch of 1.5 nm² of one glass, whose sites differ from each other and from other patches'. It has strained small rings, and hollows about 5 Å deep.", "its_form_here": "These are the values of another form of the surface, 0.02 eV below the prepared one in r²SCAN+rVV10, to which it relaxed once a molecule was taken off.", "slab's_band_edges_from_the_vacuum_eV": {"r²SCAN+rVV10": {"highest_filled": -7.92, "lowest_empty": -1.73}, "HSE06-D3(BJ)": {"highest_filled": -8.86, "lowest_empty": -1.55}}}}, "precursor_on_the_clean_surfaces": {"Ru(0001)": {"cell": "1.01 nm², 64 atoms before the gas, 3×3 k-points and 540 eV", "doubts": ["Some of these results are doubtful; see the notes after them."], "whole_molecule": {"held_by": "10 bonds between its C and the face's Ru, 3 bonds between its Ru and the face's Ru and 1 bond between its O and the face's Ru", "shortest_distances_Å": {"its C to the face's Ru": 2.0, "its Ru to the face's Ru": 2.66, "its O to the face's Ru": 2.19}, "its_most_stretched_bond": "Ru–C, by 61%", "bader_charge_of_the_bound_molecule_e": -1.39, "binding_energy_eV": {"r²SCAN+rVV10": -4.17, "rev-vdW-DF2": -3.54, "optB88-vdW": -3.2, "spread": "0.97 eV (23%)"}, "vibrations": "calculated", "desorption": {"log10_prefactor_per_second_at_250_C": 18.9, "log10_rate_constant_per_second": {"r²SCAN+rVV10": [-32.3, -22.5, -15.8], "rev-vdW-DF2": [-24.7, -16.3, -10.7], "optB88-vdW": [-20.7, -13.1, -8.0], "spread": [11.6, 9.4, 7.8]}}}, "fastest_reaction_by_r²SCAN+rVV10_at_250_C": {"equation": "Ru(tmm)(CO)₃ → C₇H₅O₃Ru* + H*, by C–H scission", "doubts": ["Its top is the highest structure on the lowest way through all that DFT's search calculated, and may be no true saddle.", "Some of these results are doubtful; see the notes after them."], "sort": "scission of one of its C–H bonds", "lengths_at_its_top_Å": {"C–H, parting": 1.57}, "bader_charge_of_the_gas's_atoms_at_its_end_e": -1.74, "reaction_energy_eV": {"r²SCAN+rVV10": -4.55, "rev-vdW-DF2": -3.88, "optB88-vdW": -3.49, "spread": "1.06 eV (23%)"}, "vibrations": "calculated", "log10_prefactor_per_second_at_250_C": 13.1, "notes_on_the_results": {"doubts": ["An approximate top stands in for its transition state, so its rate is rough."]}}, "other_reactions": [{"equation": "Ru(tmm)(CO)₃ → Ru(tmm)(CO)₂* + CO*", "doubts": ["Some of these results are doubtful; see the notes after them."], "r²SCAN+rVV10": {"reaction_energy_eV": -4.26}, "notes_on_the_results": {"doubts": ["At 250 °C its product mostly falls back.", "Its top has no imaginary vibration among the atoms that were moved, so it's very flat, or needs more of the face to move.", "Its reaction energy is that of a lower form of the product, to which no way was calculated."]}}], "notes_on_the_results": {"doubts": ["The bound molecule has a bond far longer than in the gas (Ru–C, by 61%), so it's only loosely called whole. Its binding, and the barriers that count from it, are those of a molecule that has already opened or partly come apart."]}}, "SiO₂": {"cell": "1.45 nm², 101 atoms before the gas, 1×1 k-points and 540 eV", "whole_molecule": {"held_by": "1 hydrogen bond between its O and the face's H", "shortest_distances_Å": {"its O to the face's H": 2.04}, "bader_charge_of_the_bound_molecule_e": 0.04, "binding_energy_eV": {"r²SCAN+rVV10": -0.86, "rev-vdW-DF2": -0.73, "optB88-vdW": -1.06, "HSE06-D3(BJ)": -0.93, "ωB97M-V": -0.89, "spread": "0.33 eV (38%)"}, "vibrations": "calculated", "desorption": {"log10_prefactor_per_second_at_250_C": 17.6, "log10_rate_constant_per_second": {"r²SCAN+rVV10": [8.8, 10.5, 11.6], "rev-vdW-DF2": [10.3, 11.7, 12.7], "optB88-vdW": [6.3, 8.5, 9.9], "HSE06-D3(BJ)": [7.9, 9.8, 11.0], "ωB97M-V": [8.4, 10.2, 11.4], "spread": [4.0, 3.2, 2.8]}}}, "fastest_reaction_by_r²SCAN+rVV10_at_250_C": {"equation": "O–H* + Ru(tmm)(CO)₃ → O–Ru(CO)₃(tmm·H)*", "doubts": ["Some of these results are doubtful; see the notes after them."], "sort": "addition of the face's O–H to its tmm ligand and its Ru", "lengths_at_its_top_Å": {"O–H, parting": 1.51, "H–C, forming": 1.3, "Ru–O, forming": 3.41}, "bader_charge_of_the_gas's_atoms_at_its_end_e": 0.73, "reaction_energy_eV": {"r²SCAN+rVV10": -1.23, "rev-vdW-DF2": -1.05, "optB88-vdW": -1.39, "HSE06-D3(BJ)": -1.19, "ωB97M-V": -1.33, "spread": "0.34 eV (28%)"}, "vibrations": "calculated", "log10_prefactor_per_second_at_250_C": 12.0, "notes_on_the_results": {"doubts": ["By r²SCAN+rVV10 at 250 °C its product mostly falls back, so its rate rests on the assumed further step, and would be higher if that is quicker.", "Its reaction energy is that of a lower form of the product, to which no way was calculated."]}}, "other_reactions": [{"equation": "Ru(tmm)(CO)₃ → Ru(tmm)(CO)₂* + CO", "doubts": ["Some of these results are doubtful; see the notes after them."], "r²SCAN+rVV10": {"reaction_energy_with_the_by_product_in_the_gas_eV": 0.93}, "notes_on_the_results": {"doubts": ["Its saddle is very loose, or another motion's."]}}]}}, "inhibitor_on_the_clean_surfaces": {"Ru(0001)": {"cell": "1.01 nm², 64 atoms before the gas, 3×3 k-points and 510 eV", "whole_molecule": {"held_by": "4 bonds between its C and the face's Ru", "shortest_distances_Å": {"its C to the face's Ru": 2.14}, "its_most_stretched_bond": "C–C, by 10%", "bader_charge_of_the_bound_molecule_e": -0.34, "binding_energy_eV": {"r²SCAN+rVV10": -2.16, "rev-vdW-DF2": -1.77, "optB88-vdW": -1.66, "spread": "0.50 eV (23%)"}, "vibrations": "calculated", "desorption": {"log10_prefactor_per_second_at_250_C": 19.3, "log10_rate_constant_per_second": {"r²SCAN+rVV10": [-7.1, -2.0, 1.4], "rev-vdW-DF2": [-2.4, 1.7, 4.5], "optB88-vdW": [-1.1, 2.8, 5.4], "spread": [6.0, 4.8, 4.0]}}}, "fastest_reaction_by_r²SCAN+rVV10_at_250_C": {"equation": "BuCHCH₂ → C₆H₁₁* + H*, by C–H scission", "doubts": ["Some of these results are doubtful; see the notes after them."], "sort": "scission of one of its C–H bonds", "lengths_at_its_top_Å": {"C–H, parting": 1.55}, "bader_charge_of_the_gas's_atoms_at_its_end_e": -0.77, "reaction_energy_eV": {"r²SCAN+rVV10": -2.54, "rev-vdW-DF2": -2.1, "optB88-vdW": -1.92, "spread": "0.62 eV (24%)"}, "vibrations": "calculated", "log10_prefactor_per_second_at_250_C": 13.3, "notes_on_the_results": {"doubts": ["By r²SCAN+rVV10 at 250 °C its H could return within a second, so its rate holds only if that H is carried off."]}}}, "SiO₂": {"cell": "1.45 nm², 101 atoms before the gas, 1×1 k-points and 540 eV", "whole_molecule": {"held_by": "no bond or hydrogen bond, going by distances", "shortest_distances_Å": {"its C to the face's H": 2.1}, "bader_charge_of_the_bound_molecule_e": 0.07, "binding_energy_eV": {"r²SCAN+rVV10": -0.8, "rev-vdW-DF2": -0.67, "optB88-vdW": -0.98, "HSE06-D3(BJ)": -0.82, "ωB97M-V": -0.85, "spread": "0.31 eV (39%)"}, "vibrations": "calculated", "desorption": {"log10_prefactor_per_second_at_250_C": 17.4, "log10_rate_constant_per_second": {"r²SCAN+rVV10": [9.2, 10.8, 11.8], "rev-vdW-DF2": [10.7, 12.0, 12.8], "optB88-vdW": [7.1, 9.0, 10.4], "HSE06-D3(BJ)": [8.9, 10.5, 11.6], "ωB97M-V": [8.5, 10.2, 11.4], "spread": [3.6, 3.0, 2.4]}}}, "fastest_reaction_by_r²SCAN+rVV10_at_250_C": {"equation": "O–H* + BuCHCH₂ → O–(BuCHCH₂·H)*", "doubts": ["Some of these results are doubtful; see the notes after them."], "sort": "addition of the face's O–H across its C=C bond", "lengths_at_its_top_Å": {"O–H, parting": 1.75, "H–C, forming": 1.15, "C–O, forming": 2.65}, "bader_charge_of_the_gas's_atoms_at_its_end_e": 0.62, "reaction_energy_eV": {"r²SCAN+rVV10": -1.18, "rev-vdW-DF2": -1.09, "optB88-vdW": -1.33, "HSE06-D3(BJ)": -1.22, "ωB97M-V": -1.2, "spread": "0.24 eV (20%)"}, "vibrations": "calculated", "log10_prefactor_per_second_at_250_C": 12.6, "notes_on_the_results": {"doubts": ["An approximate top stands in for its transition state, so its rate is rough.", "Its saddle is DFT's version of a proposed path's top, and wasn't joined to the reactants and the product, so a higher one may lie on the way.", "Its reaction energy is that of a lower form of the product, to which no way was calculated."]}}}}, "inhibitor_layers": {"Ru(0001)": {"form": "a layer of C₆H₁₁ from BuCHCH₂, held by C–Ru bonds (BuCHCH₂ → C₆H₁₁* + ½ H₂)", "height_Å": 7.5, "bonds_to_the_face": {"C–Ru": {"for_each_molecule": 4.0, "mean_Å": 2.17}}, "share_of_the_face_hidden_from_above": 0.95, "widest_opening_from_above_Å": 1.5, "widest_opening_with_one_missing_Å": 2.8, "energy_of_adding_the_first_eV": {"r²SCAN+rVV10": -1.88, "rev-vdW-DF2": -1.56, "optB88-vdW": -1.45, "spread": "0.43 eV (23%)"}}, "SiO₂": {"form": "a layer of C₆H₁₃ from BuCHCH₂, held by C–O bonds, in place of some of the face's H (BuCHCH₂ + H* → C₆H₁₃*)", "molecules_in_the_cell": 5, "molecules_per_nm2": 3.4, "height_Å": 5.1, "bonds_to_the_face": {"C–O": {"for_each_molecule": 1.0, "mean_Å": 1.44}}, "share_of_the_face_hidden_from_above": 0.95, "widest_opening_from_above_Å": 1.4, "widest_opening_with_one_missing_Å": 2.1, "face's_protons_left_in_the_cell": {"O–H": 1}, "energy_of_adding_the_first_eV": {"r²SCAN+rVV10": -1.29, "rev-vdW-DF2": -1.2, "optB88-vdW": -1.4, "HSE06-D3(BJ)": -1.37, "ωB97M-V": -1.3, "spread": "0.20 eV (16%)"}, "notes_on_the_results": {"doubts": ["By r²SCAN+rVV10 this form wouldn't be taken up in 100 s at 100 Pa and then stay for a second, between 100 and 300 °C, so the layer may not form."]}}}, "precursor_on_a_full_layer": {"Ru(0001)": {"cell": "1.57 nm², with 219 atoms in the slab and its layer, 2×2 k-points and a cutoff of 540 eV", "not_searched": ["No attack on the inhibitor was searched, since none of the usual sorts suits it and this precursor."], "whole_molecule": {"held_by": "no bond or hydrogen bond, going by distances", "shortest_distances_Å": {"its H to an inhibitor's H": 2.16}, "height_of_its_Ru_above_the_undisturbed_layer's_highest_heavy_atom_Å": 1.0, "bader_charge_of_the_bound_molecule_e": -0.01, "binding_energy_eV": {"r²SCAN+rVV10": -0.55, "rev-vdW-DF2": -0.44, "optB88-vdW": -0.73, "spread": "0.29 eV (53%)"}, "vibrations": "estimated", "desorption": {"log10_rate_constant_per_second": {"r²SCAN+rVV10": [12.3, "at once", "at once"], "rev-vdW-DF2": ["at once", "at once", "at once"], "optB88-vdW": [10.2, 11.6, 12.6]}}}, "other_reactions": [{"equation": "Ru(tmm)(CO)₃ → C₇H₅O₃Ru* + H*, by C–H scission", "doubts": ["Some of these results are doubtful; see the notes after them."], "r²SCAN+rVV10": {"reaction_energy_eV": 0.93}, "notes_on_the_results": {"doubts": ["Its saddle wasn't followed down to the reactants and the products.", "The search moved inhibitors by up to 2.0 Å across the face, and the energies include that. No barrier to those moves was calculated, so the layer may block more than this shows."]}}]}, "SiO₂": "It wasn't calculated, since this layer isn't shown to stay at any of these temperatures, by any of the methods."}, "precursor_on_a_layer_with_one_molecule_missing": {"Ru(0001)": {"cell": "1.57 nm², with 202 atoms in the slab and its layer, 2×2 k-points and a cutoff of 540 eV", "doubts": ["Some of these results are doubtful; see the notes after them."], "not_searched": ["No attack on the inhibitor was searched, since none of the usual sorts suits it and this precursor."], "whole_molecule": {"held_by": "no bond or hydrogen bond, going by distances", "shortest_distances_Å": {"its H to the face's Ru": 2.64}, "height_of_its_Ru_above_the_undisturbed_layer's_highest_heavy_atom_Å": -1.8, "bader_charge_of_the_bound_molecule_e": -0.07, "binding_energy_eV": {"r²SCAN+rVV10": -0.88, "rev-vdW-DF2": -0.63, "optB88-vdW": -1.01, "spread": "0.38 eV (43%)"}, "vibrations": "estimated", "desorption": {"log10_prefactor_per_second_at_250_C": 17.6, "log10_rate_constant_per_second": {"r²SCAN+rVV10": [7.1, 9.2, 10.5], "rev-vdW-DF2": [10.0, 11.5, 12.4], "optB88-vdW": [5.5, 7.9, 9.4], "spread": [4.5, 3.6, 3.0]}}}, "fastest_reaction_by_r²SCAN+rVV10_at_250_C": {"equation": "Ru(tmm)(CO)₃ → C₇H₅O₃Ru* + H*, by C–H scission", "doubts": ["Some of these results are doubtful; see the notes after them."], "sort": "scission of one of its C–H bonds", "lengths_at_its_top_Å": {"C–H, parting": 1.58}, "reaction_energy_eV": {"r²SCAN+rVV10": -0.87, "rev-vdW-DF2": -0.49, "optB88-vdW": -0.67, "spread": "0.38 eV (44%)"}, "vibrations": "estimated", "log10_prefactor_per_second_at_250_C": 11.5, "notes_on_the_results": {"doubts": ["By r²SCAN+rVV10 at 250 °C its H could return within a second, so its rate holds only if that H is carried off."]}}, "notes_on_the_results": {"doubts": ["The whole precursor also has a lower state between the inhibitors. In r²SCAN+rVV10 it lies at -1.76 eV from the gas, and a held structure on that way in at +0.57. The rates don't wait in it, and so may be too high where it's cool."]}}, "SiO₂": "It wasn't calculated, since this layer isn't shown to stay at any of these temperatures, by any of the methods."}, "comparison": {"about": "These are calculated steps on ideal slabs, and no forecast of whether or where a film grows, even where the methods agree. A rule that we built on such steps called 22 of 50 published cases of selective deposition rightly (44%), where always saying “no selectivity” gets 25. What follows comes from the same states as the rates above. The precursor's uptake is how often an empty site gains it for at least a second. Where the bound molecule stays that long, every collision is assumed to count, less any that a calculated saddle before that state turns back. Otherwise it's the collisions times the chance of its likeliest reaction that leaves its central atom there. It has a range where a product can fall back or carry that atom off, or where the whole molecule, if it ignored its neighbours, would fill most sites but leaves within a second, as the further step that uses that state up takes a second or no time. Where r²SCAN+rVV10 has a by-product leave within that second, its calculated exit is the further step, and gives no range. By our own criterion the inhibitor stays where a lone molecule takes the layer's form within 100 s at 100 Pa, and then can't return to the gas within a second. A form that loses an H to a metal, or an acidic one to a bare metallic nitride's N or a metal's adsorbed O (whose hop to the metal is assumed), stays instead unless it's over 0.2 eV uphill in free energy, with that H adsorbed or gone as H₂ at 0.1 Pa, and always where we lack the H's energy. The layer is then taken to be complete, unless heat removes one of its molecules, or takes one over the top of a scission on a metal (other than a β hydrogen's), within a second, which may only thin it, and the precursor then has no rate. Nor has it where a form that wouldn't last crosses such a top, or loses one of two fragments other than H, sooner than it returns to the gas. Otherwise, where no form stays the surface is taken to be clean, though a few molecules may still break there, and where only another form does, whose layer wasn't calculated, the precursor has no rate. A layer is full by our own cut-off on what a further molecule gains, and a missing molecule's site is as it was before the inhibitor came. Further bonds, cross-links and reactions of a molecule's leftover ligands are left out, and only a few sorts of loss were searched. A form that has given off a by-product is assumed not to return, though on a hydroxylated oxide it might, by taking a neighbouring OH's proton.", "the_inhibitor's_fate": {"Ru(0001)": {"note": "These leave out its decomposition, which has no calculated rate.", "r²SCAN+rVV10": ["stays unless it decomposes", "stays unless it decomposes", "stays unless it decomposes"], "rev-vdW-DF2": ["stays unless it decomposes", "stays unless it decomposes", "stays unless it decomposes"], "optB88-vdW": ["stays unless it decomposes", "stays unless it decomposes", "stays unless it decomposes"]}, "SiO₂": {"r²SCAN+rVV10": ["reacts too slowly to stay", "reacts too slowly to stay", "reacts too slowly to stay"], "rev-vdW-DF2": ["reacts too slowly to stay", "reacts too slowly to stay", "doesn't stay"], "optB88-vdW": ["reacts too slowly to stay", "reacts too slowly to stay", "doesn't stay"], "HSE06-D3(BJ)": ["reacts too slowly to stay", "reacts too slowly to stay", "reacts too slowly to stay"], "ωB97M-V": ["reacts too slowly to stay", "reacts too slowly to stay", "reacts too slowly to stay"]}}, "log10_of_the_precursor's_uptake_on_Ru(0001)_over_that_on_SiO₂": {"without the inhibitor": {"r²SCAN+rVV10": [7.6, 8.0, "7.0 to 9.6"], "rev-vdW-DF2": [8.5, "7.9 to 9.6", "7.5 to 11.0"], "optB88-vdW": [4.5, "4.7 to 6.4", "4.8 to 8.3"], "spread": [4.0, 3.3, 2.7]}}, "at_250_C": {"the inhibitor": "By r²SCAN+rVV10, on Ru(0001) the inhibitor stays unless it decomposes, and on SiO₂ it reacts too slowly to stay. On Ru(0001) no rate is given for the layer's loss by heat or H₂. On SiO₂ the inhibitor's own barrier is rough, as its top is no saddle. The film's own surface is like Ru(0001), so in this model further doses of the inhibitor would fare on the film as they do there.", "without the inhibitor": "By r²SCAN+rVV10, on Ru(0001) the precursor binds by 4.2 eV and stays, and is assumed to be taken up at every collision, which is an upper limit, as any barrier on its way in is left out. On Ru(0001) its bound state already has a bond far longer than in the gas, and so is partly reacted. On SiO₂ the precursor is taken up by reacting (O–H* + Ru(tmm)(CO)₃ → O–Ru(CO)₃(tmm·H)*), at about 10^-4 s⁻¹. Its calculated uptake is at least tenfold faster on Ru(0001) by all 3 methods."}}, "run_times": {"about": "Measured hours of all the calculations that this pair draws on, most of which other records share. A card is a GPU.", "programs": ["dft", "dft", "PET-MAD-S 1.6.0", "dft-python", "simple-dftd3 1.7"], "r²SCAN+rVV10": {"core_hours": 1352.33}, "rev-vdW-DF2": {"core_hours": 265.61}, "optB88-vdW": {"core_hours": 246.14}, "HSE06-D3(BJ)": {"core_hours": 26.32, "card_hours": 0.06}, "ωB97M-V": {"core_hours": 62.82, "card_hours": 0.13}, "searches, and other runs": {"core_hours": 549.89, "card_hours": 0.29}}}